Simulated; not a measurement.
{"formula": "AgOsF6", "space_group": "R-3", "property": "band gap", "method": {"name": "HSE06, without phonons or spin–orbit coupling", "program": "dft", "known_error": "In our one test on a magnet of a 4d or 5d metal HSE06's gap was about 2 eV wider than the measured one, and in 44 magnetic insulators of 3d metals it missed by 0.7 eV on average."}, "notes": ["Whether the gap is direct is judged in the zone of the magnetic cell, which is twice as large as the crystal's primitive cell and folds its bands.", "Excitations within a partly filled d shell can absorb light far below this gap.", "Spin–orbit coupling, which is left out, may change this gap.", "The remaining notes are on the crystal's structure and ground state.", "The magnetic orders were compared without spin–orbit coupling, which is strong on Os, and can change which is lowest.", "r²SCAN can choose the wrong magnetic order, or give one to a crystal that really has none."], "structure": {"cell": {"a": 5.224, "c": 15.421}, "sites": [["Ag", "3a", 0, 0, 0], ["Os", "3b", 0, 0, 0.5], ["F", "18f", 0.0201, 0.3037, 0.4284]], "relaxed_in": "r²SCAN", "starting_structure": "a guess, made by putting other elements into another crystal's structure, and relaxing or resizing it with learned potentials"}, "values": {"band_gap_eV": 2.94, "gap_type": "indirect", "least_direct_gap_eV": 3.02, "band_gap_with_spin_orbit_eV": null}, "ground_state": {"method": "r²SCAN", "program": "dft", "energy_above_hull_meV_per_atom": 0, "band_gap_eV": 1.55, "band_gap_with_spin_orbit_eV": 1.24, "magnetic_order": "antiferromagnetic"}, "notes_on_the_results": {"notes": ["HSE06 with spin–orbit coupling isn't set up here for magnets. The change that the coupling makes in r²SCAN would leave a gap of 2.63 eV, but what it does to this partly filled shell there needn't hold in HSE06.", "The remaining notes are on the crystal's structure and ground state.", "The crystal's relaxation began in space group P-1 with 8 atoms in the primitive cell, and ended within 0.03 Å of the higher symmetry of space group R-3."]}, "run_times": {"this_property": ["HSE06 single point with band energies (16 atoms, 36 k-points, bands at 7 k-points, spin-polarised): 53 s on 16 vCPUs (AMD EPYC)."]}}